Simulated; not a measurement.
{"formula": "Ba3NiRuIrO9", "space_group": "P-3m1", "property": "band gap", "method": {"name": "HSE06, without phonons or spin–orbit coupling", "program": "The DFT code (and the DFT code for the ground state's spin–orbit coupling)", "known_error": "In our tests on 44 magnetic insulators of 3d metals, HSE06 missed the measured gap, mostly an edge of absorption, by 0.7 eV on average, and was usually too wide."}, "notes": ["Those differ slightly, which adds to the error of any difference between the runs, and can by itself fail a check.", "The least direct gap is taken within one spin.", "HSE06's band edges were sought on its k-mesh, at points where the ground state's bands lie at or near their edges, and where its own levels pointed to a narrower gap. So a place that symmetry doesn't fix is usually taken from those bands, and is only rough.", "HSE06 with spin–orbit coupling isn't set up here for magnets.", "Spin–orbit coupling, which is left out, may change this gap.", "An atomic sphere holds only a third to three quarters of a 4d or 5d ion's spin.", "Coordinates of k are in the reciprocal axes of the conventional cell.", "The remaining notes are on the crystal's structure and ground state.", "The ground state's two gaps alone don't show whether spin–orbit coupling has inverted the bands.", "The magnetic orders were compared without spin–orbit coupling, which is strong on Ru and Ir, and can change which is lowest.", "r²SCAN+U can choose the wrong magnetic order, or give one to a crystal that really has none."], "caution": "Some of these results are doubtful; see the notes after them.", "values": {"band_gap_eV": 1.09, "gap_type": "indirect", "valence_top_at": "near k = (0.2, 0.13, 0)", "conduction_bottom_at": "K", "least_direct_gap_eV": 1.13, "least_direct_gap_at": "near k = (0.2, 0.2, 0)", "band_gap_with_spin_orbit_eV": null, "sizes_of_the_largest_moments_within_atomic_spheres_μB": {"Ni": 1.76, "Ru": 1.53, "Ir": 0.83, "O": 0.24}}, "structure": {"cell": {"a": 5.757, "c": 14.21}, "sites": [["Ba", "2c", 0, 0, 0.2485], ["Ba", "2d", "1/3", "2/3", 0.0858], ["Ba", "2d", "1/3", "2/3", 0.4119], ["Ni", "1a", 0, 0, 0], ["Ni", "1b", 0, 0, 0.5], ["Ru", "2d", "1/3", "2/3", 0.6533], ["Ir", "2d", "1/3", "2/3", 0.8433], ["O", "6i", 0.1712, 0.8288, 0.5824], ["O", "6i", 0.1706, 0.8294, 0.9176], ["O", "6i", 0.4848, 0.5152, 0.7492]], "relaxed_in": "r²SCAN+U (U = 2.4 eV on Ni)", "starting_structure": "a calculated one from the Materials Project"}, "ground_state": {"method": "r²SCAN+U", "program": "The DFT code, and the DFT code for spin–orbit coupling, in r²SCAN's locally collinear form", "energy_above_hull_meV_per_atom": 9, "band_gap_eV": 0.0, "band_gap_with_spin_orbit_eV": 0.1, "magnetic_order": "ferrimagnetic", "kind_of_order_is_decided_in_this_method": false}, "notes_on_the_results": {"notes": ["Both edges belong to the majority spin.", "HSE06's state is the lower of two that were found with the d or f orbitals filled differently, by 15 meV per atom.", "HSE06 can hold up moments and open a false gap in a compound of a 4d or 5d metal that is really a metal, as many ruthenates and molybdates are.", "The structure was relaxed as a metal's, since r²SCAN+U leaves it no gap.", "The remaining notes are on the crystal's structure and ground state.", "The magnetic order is undecided, since the lowest states are too close to rank with confidence.", "The Ir ions lie on a symmetry axis and, by a rough count from the net moment, may have their d level partly filled, and no run started from a Jahn–Teller distortion that alternates from ion to ion. So r²SCAN+U could have missed a gap that needs such a distortion, or an order of the orbitals or charges.", "The crystal comes out as a metal with its U, which suits insulators: a U favours moments, and an order of charges or orbitals that would open a gap can be missed.", "That build's U acts on slightly different orbitals, and its runs started from the ground state's moments, but not from its filling of the orbitals. The run with the coupling has a gap of 0.10 eV, and the ground state has none without it, where one under 0.05 eV counts as none. Of the run without the coupling, the DFT code warned, as it usually does for a metal with a U, that a state with another order of spins, orbitals or charges may be lower and have a gap.", "With spin–orbit coupling, Ir's spin density can point many ways within each atom, and r²SCAN has no unique form for that. The run with it takes the locally collinear form, which follows the spin's direction at each point. The gap and Ir's spin can depend strongly on that choice, and on the code. The projected form, which is the DFT code's default and takes only the spin along one axis, tends to give narrower gaps, and the multicollinear form wider ones. None is known to be the most accurate."]}, "run_times": {"this_property": ["HSE06 single point with band energies, 3 runs (30 atoms, 50 k-points, spin-polarised): from 9.3 min (bands at 7 k-points) to 26 min (bands at 20 k-points) on 32 vCPUs (AMD EPYC), summing to 52 min.", "PBEsol+U single point, 5 runs (30 atoms, 9 k-points, spin-polarised): 24 to 86 s each on 4 vCPUs (AMD EPYC), summing to 5.1 min.", "PBEsol+U single point, 4 runs (30 atoms, 9 k-points, spin-polarised): 64 to 83 s each on 16 vCPUs (AMD EPYC), summing to 4.8 min.", "PBEsol+U search for the lowest filling of the orbitals (30 atoms, 9 k-points, spin-polarised, light settings): 5.6 min on 4 vCPUs (AMD EPYC).", "PBEsol+U single point, 2 runs (30 atoms, 9 k-points, spin-polarised): 14 to 19 s each on 4 vCPUs (AMD EPYC).", "Together these used 30 vCPU-hours."]}}